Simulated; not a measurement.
{"formula": "Cs2Sr(N3)4", "space_group": "Cmcm", "property": "orbital make-up of the electronic states", "method": {"name": "r²SCAN, with Löwdin's projections of the states", "program": "our DFT code", "known_error": "In our tests on 61 crystals, our DFT code and VASP agreed within 0.05 eV on a centre and 1 point on a share nine times in ten, but another choice of orbitals often changes a share by 10 to 60% of itself, and typically moves a centre by 0.1 eV, or by 0.3 for an early metal's d and 0.7 for a metal's p."}, "notes": ["Our DFT code projects the states on free atoms' orbitals, made orthogonal by Löwdin's method, and our own script averages over energy, so counts and shares are approximate.", "A shell's centre is the mean energy of the middle 80% of its filled states, over all its element's atoms, and its marks are the means around their 10% and 90% points. Its count includes its share of the bonds, so a formally empty shell has one too.", "What a shell has below the lowest energy that is counted, as in the 2s bands of N, O and F, is left out, so its count can be short.", "Energies are from the valence-band top, and states are counted down to −12 eV, or −17 for Cs 5p. A shell may have gaps between its marks, so its centre is a mean and needn't be a level. Weight in a distant band can pull a mark far out, and the centre too.", "The shares of the highest filled and the lowest empty state are means over any states that are degenerate with them. Those within 0.3 eV can differ, since a flatter band nearby can outweigh that state.", "The rest of the states lies in shells that aren't named, such as most elements' outer s, or in no orbital, as between the atoms. Most metals' empty p shells aren't projected on, so their neighbours' counts and shares take in part of that weight.", "The empty d shell of Sr is projected on for the shares, and not for the counts.", "The empty d shell of Cs isn't projected on, so the other atoms' shares take in part of that weight.", "The d shell of Sr is wide enough to take in part of the neighbours' states, so its weight in the filled states can be too high.", "These states are calculated without spin–orbit coupling, which would split Cs 5p.", "The remaining notes are on the crystal's structure and ground state.", "r²SCAN makes azides too stable beside N₂. So an azide can seem stable though the real one would release energy by giving off N₂.", "The gap in r²SCAN is typically 20 to 30% too narrow, by our tests."], "values": {"filled_shells": {"Cs 5p": {"electrons_per_atom": 6.0, "centre_eV": -7.22, "lower_mark_eV": -7.9, "upper_mark_eV": -6.0}, "N 2p": {"electrons_per_atom": 3.3, "centre_eV": -4.11, "lower_mark_eV": -7.2, "upper_mark_eV": -0.3}}, "shares_within_0.3_eV_of_the_valence_band_top_percent": {"N 2p": 97, "Sr 4d": 1, "the rest": 2}, "shares_within_0.3_eV_of_the_conduction_band_bottom_percent": {"N 2p": 60, "Sr 4d": 20, "the rest": 20}, "shares_of_the_highest_filled_state_percent": {"N 2p": 98, "the rest": 1}, "shares_of_the_lowest_empty_state_percent": {"N 2p": 56, "Sr 4d": 23, "the rest": 20}}, "structure": {"cell": {"a": 12.711, "b": 14.549, "c": 11.787}, "sites": [["Cs", "8f", 0, 0.1183, 0.0823], ["Cs", "8g", 0.2446, 0.3802, 0.25], ["Sr", "8f", 0, 0.3654, 0.5788], ["N", "4c", 0, 0.3344, 0.25], ["N", "4c", 0, 0.7697, 0.25], ["N", "4c", 0, 0.8506, 0.25], ["N", "4c", 0, 0.9315, 0.25], ["N", "8d", 0.25, 0.25, 0], ["N", "8e", 0.194, 0, 0], ["N", "8e", 0.2858, 0, 0], ["N", "8e", 0.3787, 0, 0], ["N", "8f", 0, 0.3345, 0.1503], ["N", "8g", 0.1344, 0.591, 0.25], ["N", "8g", 0.1956, 0.1547, 0.25], ["N", "8g", 0.22, 0.6233, 0.25], ["N", "16h", 0.1649, 0.2583, 0.5372]], "relaxed_in": "r²SCAN", "starting_structure": "a calculated one from the Materials Project"}, "ground_state": {"method": "r²SCAN", "program": "our DFT code", "energy_above_hull_meV_per_atom": 30, "magnetic_order": "none"}, "notes_on_the_results": {"notes": ["The highest energy at which Cs 5p holds most of the states is −7.29 eV, with no empty range between that and the next filled states."]}, "run_times": {"this_property": ["Our DFT code, r²SCAN single point with density of states, 2 runs (60 atoms, 3×3×3 k-mesh, 180-point k-mesh for the density of states): 2.4 min each on 16 vCPUs (AMD EPYC).", "Of these, the runs added for the analysis of the shells (methods run: r²SCAN) used 38 vCPU-minutes.", "Of these, the runs added for the analysis of the band edges (methods run: r²SCAN) used 38 vCPU-minutes.", "A calculation may also rest on runs that weren't added for it."]}}